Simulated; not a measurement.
{"formula": "MnAs2Se4", "space_group": "C2/m", "property": "electric field gradients and quadrupole couplings", "method": {"name": "r²SCAN+rVV10", "program": "dft", "known_error": "In our tests on 74 crystals, none a known magnet or with a U, 83 quadrupole couplings lay typically 10% from the measured ones, but small ones can be far off, and in four salts with nearly degenerate d orbitals Fe's Mössbauer splittings were mostly 1.6 to 3 times too large."}, "notes": ["The gradients are for atoms at rest. Vzz is the tensor's principal value of largest size. A coupling is the size of eQVzz/h, for the isotope's tabulated quadrupole moment Q (Stone, IAEA, INDC(NDS)-0833, 2021). A site's number counts its element's sites in the structure's order.", "The gradients are those of the magnetic state, whose order, uneven filling of the orbitals or slight distortion can give a site a gradient or an asymmetry that the structure's symmetry forbids. Where it makes a site's atoms differ, the largest is given. An NQR line leaves out the hyperfine field of that order, which would split it.", "The remaining notes are on the crystal's structure and ground state.", "A non-collinear magnetic order, of which none was calculated, may be lower.", "Without a U, the gap in r²SCAN+rVV10 of a compound with moments on an open d shell can be several times too narrow.", "r²SCAN+rVV10 can choose the wrong magnetic order, or give one to a crystal that really has none."], "structure": {"cell": {"a": 13.154, "b": 3.76, "c": 14.923, "beta": 115.92}, "sites": [["Mn", "2a", 0, 0, 0], ["Mn", "2d", 0, 0.5, 0.5], ["As", "4i", 0.1418, 0, 0.3822], ["As", "4i", 0.2386, 0, 0.8751], ["Se", "4i", 0.1598, 0, 0.5516], ["Se", "4i", 0.1706, 0, 0.1799], ["Se", "4i", 0.3831, 0, 0.0449], ["Se", "4i", 0.497, 0, 0.3188]], "relaxed_in": "r²SCAN+rVV10", "starting_structure": "a guess, made by putting other elements into another crystal's structure, and relaxing or resizing it with learned potentials"}, "values": {"sites": {"Mn1": {"Vzz_1e21_V_per_m2": -1.5, "asymmetry": 0.73, "isotope": "55Mn", "quadrupole_coupling_size_MHz": 12.0, "highest_NQR_line_MHz": 3.31}, "Mn2": {"Vzz_1e21_V_per_m2": 0.64, "asymmetry": 0.19, "isotope": "55Mn", "quadrupole_coupling_size_MHz": 5.1, "highest_NQR_line_MHz": 1.52}, "As1": {"Vzz_1e21_V_per_m2": -7.93, "asymmetry": 0.06, "Vzz_axis": "at 35° to its shortest bond (to Se)", "isotope": "75As", "quadrupole_coupling_size_MHz": 59.6, "highest_NQR_line_MHz": 29.8}, "As2": {"Vzz_1e21_V_per_m2": -12.6, "asymmetry": 0.03, "Vzz_axis": "at 28° to its shortest bond (to Se)", "isotope": "75As", "quadrupole_coupling_size_MHz": 95.0, "highest_NQR_line_MHz": 47.5}, "Se1": {"Vzz_1e21_V_per_m2": 25.1, "asymmetry": 0.44}, "Se2": {"Vzz_1e21_V_per_m2": -30.2, "asymmetry": 0.33}, "Se3": {"Vzz_1e21_V_per_m2": 30.6, "asymmetry": 0.37}, "Se4": {"Vzz_1e21_V_per_m2": -28.9, "asymmetry": 0.4}}}, "ground_state": {"method": "r²SCAN+rVV10", "program": "dft", "energy_above_hull_meV_per_atom": 19, "magnetic_order": "antiferromagnetic"}, "notes_on_the_results": {"notes": ["By Löwdin's projections, As1's p orbital along the axis of Vzz holds 0.98 electrons, and the two across it 0.88 each on average; As2's p orbital along the axis of Vzz holds 1.02 electrons, and the two across it 0.87 each on average. These counts move charge from anions to cations, so they compare only between sites with like neighbours, and to about 0.03 electron. In our tests an imbalance of under 0.2 electron followed the gradient poorly."]}, "run_times": {"this_property": ["r²SCAN+rVV10 single point with electric field gradients (28 atoms, 72 k-points, spin-polarised): 79 s on 16 vCPUs (AMD EPYC).", "r²SCAN+rVV10 single point (28 atoms, 72 k-points, spin-polarised): 1.9 min on 16 vCPUs (AMD EPYC).", "Together these used 52 vCPU-minutes."]}}